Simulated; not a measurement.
{"formula": "Pb4FeSb6S14", "space_group": "P2_1/c", "property": "relaxed structure and ground state", "method": {"name": "B3LYP", "program": "dft", "in_general": "The crystal is relaxed with density functional theory in a plane-wave PAW code, using B3LYP, a hybrid functional that was fitted to molecules, with a fifth of exact exchange, with spin. DFT starts from a learned potential's guess (PET-MAD or PET-OMat) where that lies near the starting structure, and from the starting structure too where the guess goes far. A few collinear magnetic orders are tried wherever a moment survives, and the relaxation keeps the starting symmetry unless such an order lowers it. All this is at 0 K, for perfectly ordered crystals, without zero-point energy, spin–orbit coupling, a Hubbard U or long-range dispersion forces. Here r²SCAN relaxes each crystal first and searches its magnetic orders. B3LYP then relaxes it again on a coarser k-mesh, and its energy is corrected to the usual mesh by the change that r²SCAN shows between the two. In HSE06, where we tested it, that leaves an error of about 2 meV per atom in an insulator, and up to 20 in a metal. Where both functionals give a crystal no moments and a gap of over 0.15 eV, and r²SCAN shows that the coarser mesh displaces its structure, that is corrected in the same way.", "caveats": ["Spin–orbit coupling, which is left out, may narrow this gap. In our tests on 186 insulators with lead, pooled over methods from PBE and r²SCAN to hybrids and G₀W₀, it took 0.3 eV off the gap in the median, and up to 1.4."]}, "values": {"volume_Å3_per_atom": 28.12, "density_g_per_cm3": 4.88, "band_gap_eV": 2.56, "least_direct_gap_eV": 2.73, "magnetic_order": "antiferromagnetic", "net_spin_moment_μB_per_formula_unit": 0.0, "largest_atomic_spin_moment_μB": 3.49}, "structure": {"cell": {"a": 4.356, "b": 20.049, "c": 16.136, "beta": 93.91}, "sites": [["Pb", "4e", 0.0681, 0.1471, 0.1807], ["Pb", "4e", 0.1199, 0.2559, 0.4164], ["Fe", "2a", 0, 0, 0], ["Sb", "4e", 0.251, 0.6647, 0.8896], ["Sb", "4e", 0.2967, 0.5664, 0.1112], ["Sb", "4e", 0.3476, 0.0462, 0.8142], ["S", "4e", 0.0189, 0.5951, 0.5929], ["S", "4e", 0.0582, 0.0133, 0.2902], ["S", "4e", 0.1013, 0.1161, 0.4912], ["S", "4e", 0.1681, 0.2051, 0.7031], ["S", "4e", 0.3334, 0.7281, 0.4653], ["S", "4e", 0.3778, 0.6691, 0.1935], ["S", "4e", 0.4273, 0.5503, 0.4055]], "relaxed_in": "B3LYP", "starting_structure": "a measured one from the Crystallography Open Database", "before_relaxation": {"space_group": "P2_1/c", "cell": {"a": 4.024, "b": 19.074, "c": 15.737, "beta": 91.89}, "sites": [["Pb", "4e", 0.0362, 0.1406, 0.1823], ["Pb", "4e", 0.0585, 0.2398, 0.4253], ["Fe", "2a", 0, 0, 0], ["Sb", "4e", 0.3814, 0.6591, 0.87], ["Sb", "4e", 0.3819, 0.5488, 0.1042], ["Sb", "4e", 0.4109, 0.0633, 0.8198], ["S", "4e", 0.0126, 0.6063, 0.5812], ["S", "4e", 0.031, 0.0038, 0.2859], ["S", "4e", 0.0452, 0.1021, 0.503], ["S", "4e", 0.077, 0.2036, 0.7243], ["S", "4e", 0.4301, 0.7309, 0.4479], ["S", "4e", 0.4492, 0.6591, 0.1826], ["S", "4e", 0.4767, 0.5437, 0.4042]]}}, "measured": ["Measured at an unlisted temperature: a = 4.024 Å, b = 19.074 Å, c = 15.737 Å and β = 91.89° (Léone et al., Solid State Sciences, 2003; COD 9012800). The relaxed volume is 16.5% larger. In the measured cell, the relaxed fractional coordinates put the farthest atom 0.63 Å from its measured place."], "notes_on_the_results": {"notes": ["Relaxed Pb₄FeSb₆S₁₄: space group P2_1/c, 50 atoms in the primitive cell, 28.12 Å³ per atom, 4.88 g/cm³", "Neighbours: Pb1 has 7 S at 2.94 to 3.31 Å. Pb2 has 6 S at 2.86 to 3.39 Å [1 more S at 3.55 Å]. Fe has 6 S (2 at 2.42, 2 at 2.68 and 2 at 3.01 Å) [FeS₆ octahedron, uneven bonds, angles 80 to 100°]. Sb1 and Sb3 have 4 S (3 at 2.42 to 2.72 and 1 at 3.13 to 3.20 Å) [SbS₄, with angles of 83 to 163°; 1 more S at 3.40 to 3.44 Å]. Sb2 has 5 S (3 at 2.46 to 2.53 and 2 at 3.31 to 3.35 Å) [SbS₃ trigonal pyramid]. S1 has 1 Fe at 2.42 Å, 2 Sb at 2.47 and 3.20 Å and 1 Pb at 3.05 Å. S2 has 4 Sb (2 at 2.53 to 2.64 and 2 at 3.31 to 3.40 Å, the nearest two 100° apart) and 1 Pb at 3.21 Å. S3 has 2 Sb at 2.52 and 2.72 Å (102° apart) and 1 Pb at 3.06 Å. S4 has 2 Sb at 2.42 and 3.13 Å and 1 Pb at 3.01 Å. S5 has 1 Sb at 2.49 Å and 3 Pb (1 at 2.86, 1 at 2.97 and 1 at 3.27 Å). S6 has 1 Sb at 2.46 Å and 4 Pb at 2.94 to 3.39 Å. S7 has 1 Sb at 2.44 Å, 2 Fe at 2.68 and 3.01 Å and 2 Pb at 3.15 and 3.31 Å. The shortest Fe–Sb distance is 3.57 Å and Sb–Sb 3.97 Å.", "DFT ends in this structure both from the starting structure and from a learned potential's guess. Those two relaxations were in r²SCAN, from whose result B3LYP went on.", "Elemental Sb couldn't be calculated in B3LYP, so there is no formation energy.", "Magnetism: undecided, since B3LYP can't rank its best parallel and opposed orders. The results here are for the one that is antiferromagnetic, with no net moment. Spins are parallel out to 8.71 Å, and opposed in all of the Fe–Fe pairs at 12.87 Å and in none at 13.07 Å. The spins form alternating (010) layers, 10.0 Å apart. The moments within atomic spheres, whose radii are about 0.4 of each atom's shortest bond and so grow with it, are Fe ±3.49, S7 ±0.04 μB. r²SCAN searched the magnetic orders from three collinear starts, and its best with opposed spins was then relaxed in B3LYP too. In B3LYP that lies within 0.1 meV per Fe of parallel spins, which is too little to rank them. The order that can't be ranked against this one has a net moment. In r²SCAN itself, the best order with opposed spins lies 0.6 meV per Fe below parallel spins.", "r²SCAN had relaxed the crystal to 25.02 Å³ per atom.", "Band gap (B3LYP): 2.56 eV, indirect, from the zone-boundary point k = (0.5, 0, 0) to the zone-boundary point k = (0, 0, 0.5). The least direct gap is 2.73 eV, at the zone-boundary point k = (0, 0, 0.5). Spin–orbit coupling, which is left out, may narrow this gap. In our tests on 186 insulators with lead, pooled over methods from PBE and r²SCAN to hybrids and G₀W₀, it took 0.3 eV off the gap in the median, and up to 1.4. On this structure r²SCAN's gap is 0.86 eV, from a point near k = (0.31, 0.22, −0.06) to the zone-boundary point k = (0, 0, 0.5), and its least direct gap is 1.06 eV. Here k is in the reciprocal axes of the conventional cell."]}, "run_times": {"this_calculation": ["The learned potential PET-OMat, first guess at the structure, which DFT may not use (50 atoms): 16 s on 4 vCPUs (AMD EPYC).", "r²SCAN single point, 11 runs (50 atoms): from 12 s (10 k-points, light settings) to 5.6 min (28 k-points, spin-polarised) on 16 vCPUs, summing to 15 min.", "r²SCAN relaxation, 4 runs (50 atoms, spin-polarised): from 84 s (40 k-points, 2 steps) to 5.5 min (16 k-points, 11 steps) on 16 vCPUs, summing to 13 min.", "B3LYP single point, 3 runs (50 atoms, 4 k-points, spin-polarised): 1.8 to 2.5 min each on 32 vCPUs (AMD EPYC), summing to 6.2 min.", "PBEsol+U single point, 2 runs (50 atoms, 4 k-points, spin-polarised): 12 to 16 s each on 16 vCPUs (AMD EPYC).", "PBEsol+U single point, 2 runs (50 atoms, 4 k-points, spin-polarised): 2.6 to 4.7 min each on 4 vCPUs (Intel Xeon).", "PBEsol+U search for the lowest filling of the orbitals (50 atoms, 4 k-points, spin-polarised, light settings): 78 s on 16 vCPUs (AMD EPYC).", "PBEsol+U search for the lowest filling of the orbitals (50 atoms, 4 k-points, spin-polarised, light settings): 14 min on 4 vCPUs (Intel Xeon).", "B3LYP single point, 2 runs (50 atoms, 4 k-points, spin-polarised): 16 to 27 min each on 32 vCPUs (AMD EPYC).", "B3LYP relaxation, 4 runs (50 atoms, spin-polarised): from 6.0 min (3 k-points, 9 steps) to 14 min (4 k-points, 12 steps) on 32 vCPUs (AMD EPYC), summing to 37 min.", "r²SCAN single point with band energies, 2 runs (50 atoms, 28 k-points, spin-polarised): 3.5 min (bands at 53 k-points) and 6.9 min (bands at 122 k-points) on 16 vCPUs (AMD EPYC).", "B3LYP single point with band energies (50 atoms, 4 k-points, bands at 3 k-points, spin-polarised): 3.1 min on 32 vCPUs (AMD EPYC).", "Together these used 60 vCPU-hours."]}}